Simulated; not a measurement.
{"formula": "C12H22CdN4O14", "space_group": "P-1", "property": "orbital make-up of the electronic states", "method": {"name": "r²SCAN+rVV10, with Löwdin's projections of the states", "program": "our DFT code", "known_error": "In our tests on 61 crystals, our DFT code and VASP agreed within 0.05 eV on a centre and 1 point on a share nine times in ten, but another choice of orbitals often changes a share by 10 to 60% of itself, and typically moves a centre by 0.1 eV, or by 0.3 for an early metal's d and 0.7 for a metal's p."}, "notes": ["Our DFT code projects the states on free atoms' orbitals, made orthogonal by Löwdin's method, and our own script averages over energy, so counts and shares are approximate.", "A shell's centre is the mean energy of the middle 80% of its filled states, over all its element's atoms, and its marks are the means around their 10% and 90% points. Its count includes its share of the bonds, so a formally empty shell has one too.", "What a shell has below the lowest energy that is counted, as in the 2s bands of N, O and F, is left out, so its count can be short.", "In our tests against measurement (in arXiv:1505.05245 and arXiv:2007.11150), r²SCAN put the d states of Zn and Cd 1.6 to 3.2 eV too high.", "Energies are from the valence-band top, and states are counted down to −12 eV, or −17 for Cd 4d. A shell may have gaps between its marks, so its centre is a mean and needn't be a level. Weight in a distant band can pull a mark far out, and the centre too.", "The shares of the highest filled and the lowest empty state are means over any states that are degenerate with them. Those within 0.3 eV can differ, since a flatter band nearby can outweigh that state.", "The rest of the states lies in shells that aren't named, such as most elements' outer s, or in no orbital, as between the atoms. Most metals' empty p shells aren't projected on, so their neighbours' counts and shares take in part of that weight.", "The remaining notes are on the crystal's structure and ground state.", "In a crystal of molecules, the gap in r²SCAN+rVV10 was typically 35 to 45% narrower than by G₀W₀ in our tests."], "values": {"filled_shells": {"N 2p": {"electrons_per_atom": 3.7, "centre_eV": -4.82, "lower_mark_eV": -9.9, "upper_mark_eV": -1.2}, "H 1s": {"electrons_per_atom": 0.5, "centre_eV": -6.0, "lower_mark_eV": -9.2, "upper_mark_eV": -3.4}, "Cd 4d": {"electrons_per_atom": 10.0, "centre_eV": -5.92, "lower_mark_eV": -6.8, "upper_mark_eV": -4.0}, "C 2p": {"electrons_per_atom": 2.4, "centre_eV": -5.24, "lower_mark_eV": -9.8, "upper_mark_eV": -0.9}, "O 2p": {"electrons_per_atom": 4.8, "centre_eV": -3.43, "lower_mark_eV": -7.5, "upper_mark_eV": -0.9}}, "shares_within_0.3_eV_of_the_valence_band_top_percent": {"C 2p": 70, "O 2p": 15, "N 2p": 10, "H 1s": 4, "the rest": 1}, "shares_within_0.3_eV_of_the_conduction_band_bottom_percent": {"C 2p": 55, "O 2p": 29, "N 2p": 12, "H 1s": 1, "the rest": 4}, "shares_of_the_highest_filled_state_percent": {"C 2p": 70, "O 2p": 14, "N 2p": 11, "H 1s": 4, "the rest": 1}, "shares_of_the_lowest_empty_state_percent": {"C 2p": 55, "O 2p": 30, "N 2p": 10, "H 1s": 1, "the rest": 4}}, "structure": {"cell": {"a": 6.771, "b": 8.709, "c": 9.583, "alpha": 63.85, "beta": 78.47, "gamma": 67.43}, "sites": [["N", "2i", 0.1414, 0.0774, 0.7477], ["N", "2i", 0.2443, 0.1762, 0.5009], ["H", "2i", 0.054, 0.432, 0.7006], ["H", "2i", 0.1971, 0.4828, 0.5174], ["H", "2i", 0.2376, 0.7127, 0.5909], ["H", "2i", 0.1885, 0.2954, 0.0339], ["H", "2i", 0.2454, 0.4579, 0.9039], ["H", "2i", 0.285, 0.2645, 0.3928], ["H", "2i", 0.3363, 0.3477, 0.6907], ["H", "2i", 0.3509, 0.8809, 0.18], ["H", "2i", 0.3322, 0.4123, 0.1394], ["H", "2i", 0.3274, 0.5542, 0.2003], ["H", "2i", 0.4651, 0.7831, 0.0637], ["Cd", "1a", 0, 0, 0], ["C", "2i", 0.1194, 0.7819, 0.7986], ["C", "2i", 0.1702, 0.9478, 0.695], ["C", "2i", 0.189, 0.2135, 0.6285], ["C", "2i", 0.1926, 0.3789, 0.634], ["C", "2i", 0.2357, 1.0076, 0.5392], ["C", "2i", 0.2911, 0.9261, 0.4254], ["O", "2i", 0.0469, 0.765, 0.9346], ["O", "2i", 0.1472, 0.664, 0.747], ["O", "2i", 0.2903, 0.7602, 0.4746], ["O", "2i", 0.328, 0.8247, 0.1182], ["O", "2i", 0.305, 0.3457, -0.0051], ["O", "2i", 0.3385, 0.0102, 0.2891], ["O", "2i", 0.3562, 0.426, 0.2304]], "relaxed_in": "r²SCAN+rVV10", "starting_structure": "a measured one from the Crystallography Open Database"}, "ground_state": {"method": "r²SCAN+rVV10", "program": "our DFT code", "energy_above_hull_meV_per_atom": 100, "magnetic_order": "none"}, "notes_on_the_results": {"notes": ["The remaining notes are on the crystal's structure and ground state.", "Its volume ends 8% smaller than in the measured structure from which it began. The calculation leaves out thermal and zero-point expansion."]}, "run_times": {"this_property": ["Our DFT code, r²SCAN+rVV10 single point with density of states (53 atoms, 48 k-points, 504-point k-mesh for the density of states): 2.0 min on 16 vCPUs (AMD EPYC)."]}}